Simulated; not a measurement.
{"formula": "Ba3PuO6", "space_group": "P2_1/c", "property": "altermagnetism and spin splitting", "method": {"name": "r²SCAN+U (U = 1 eV on Pu)", "program": "dft", "known_error": "Its classing of a given order agreed with a second analysis for all 137 antiferromagnets in our tests, so it is as sure as the calculated order and structure."}, "notes": ["These values belong to the calculated collinear order, which may well not be the real one, and another order would have others.", "In the calculated order, spins are opposed in all of the Pu–Pu pairs at 6.29 Å and in none at 6.35 Å. The real crystal's pattern can be another.", "The values leave out spin–orbit coupling.", "The remaining notes are on the crystal's structure and ground state.", "The moments on plutonium are the spins alone, without the orbital moment, which opposes the spin and is usually as large or larger. The real moments on plutonium, and their order, may be quite different, or they may vanish.", "With spin–orbit coupling a gap in r²SCAN+U is usually too narrow, so it needn't be nearer the real one than the gap without.", "r²SCAN+U can choose the wrong magnetic order, or give one to a crystal that really has none."], "caution": "The crystal's structure or ground state is in some doubt; see the notes after the results.", "values": {"is_altermagnet": false, "largest_spin_moment_within_a_sphere_μB": 2.14, "best_other_order_less_best_altermagnet_meV_per_magnetic_atom": -1.4}, "structure": {"cell": {"a": 6.288, "b": 6.475, "c": 10.923, "beta": 124.79}, "sites": [["Ba", "2a", 0, 0, 0], ["Ba", "4e", 0.256, 0.0418, 0.7464], ["Pu", "2d", 0.5, 0, 0.5], ["O", "4e", 0.1788, 0.053, 0.2822], ["O", "4e", 0.2736, 0.672, 0.0408], ["O", "4e", 0.395, 0.239, 0.0677]], "relaxed_in": "r²SCAN+U (U = 1 eV on Pu)", "starting_structure": "a guess, made by putting other elements into another crystal's structure, and relaxing or resizing it with learned potentials"}, "ground_state": {"method": "r²SCAN+U", "program": "dft", "energy_above_hull_meV_per_atom": 0, "magnetic_order": "antiferromagnetic"}, "notes_on_the_results": {"notes": ["It isn't an altermagnet, since a translation takes one spin's atoms to the other's, which makes the two spins' bands the same at every k-point. Of the orders that were searched, the best altermagnet lies 1.4 meV per Pu higher. That compares the best order of each sort on the structure and k-points of the search's rougher runs, and so leaves out what each gains by relaxing.", "The remaining notes are on the crystal's structure and ground state.", "The ground state's band edges weren't searched for again with spin–orbit coupling, so its gap with that may be too wide."]}}